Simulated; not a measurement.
{"formula": "Sc5InAl2", "space_group": "I4/mcm", "property": "magnetic ground state among collinear orders", "method": {"name": "r²SCAN", "program": "dft", "known_error": "On metals with no moment on V to Ni or in an f shell in our tests, it told rightly whether a magnet has a net moment or is an antiferromagnet in 4 of 7, gave moments to 7 of 18 that have no magnetic order, and made weak magnets' moments several times too large. Its competing phases and elements may have used any of our builds. Put on one zero, their energies agreed within 0.13 meV per atom in nine of ten, but about one magnetic run in fifty ended in another state."}, "notes": ["The moments are spins alone, and a site's is that within a sphere whose radius is about 0.4 of its atom's shortest bond.", "A label such as Sc1 counts that element's sites, in the structure's order."], "caution": "Some of these results are doubtful; see the notes after them.", "values": {"magnetic_order": "ferromagnetic", "kind_of_order_is_decided_in_this_method": false, "net_moment_μB_per_formula_unit": 1.14, "magnetisation_T": 0.074, "site_moments_μB": {"Sc1": 0.06, "Sc2": 0.12}, "spin_polarisation_at_fermi_level_percent": -6, "list_of_orders": [{"order": "parallel spins", "energy_meV_per_magnetic_atom": 0}, {"order": "no moments", "energy_meV_per_magnetic_atom": 12.5}]}, "structure": {"cell": {"a": 7.456, "c": 12.936}, "sites": [["Sc", "4c", 0, 0, 0], ["Sc", "16l", 0.1638, 0.6638, 0.1468], ["In", "4a", 0, 0, 0.25], ["Al", "8h", 0.372, 0.872, 0]], "relaxed_in": "r²SCAN", "starting_structure": "a calculated one from the Alexandria database"}, "ground_state": {"method": "r²SCAN", "program": "dft", "energy_above_hull_meV_per_atom": 46}, "notes_on_the_results": {"notes": ["By their coarse meshes of k-points, the list's energies can be several meV off.", "The polarisation is averaged over about 0.1 eV, and is negative since it favours the minority spin.", "The magnetic order is undecided, since a rougher run with opposed spins, which are slight within the atomic spheres, ended near or below parallel spins and wasn't followed up. The values are for the lowest of the other states. DFT often gives a metal weak moments that the real one lacks, so this one's may not be real.", "No state is clearly lower than this one, of those found from seven collinear starts. The list's distances and energies, per magnetic atom, are from rougher runs with fewer k-points, on the structure relaxed from parallel spins. With the two compared states relaxed and with the full k-points, the best other state lies 6.4 meV per magnetic atom higher. One rougher run, whose opposed spins are slight within the atomic spheres, ended 1.9 meV per magnetic atom below parallel spins, and isn't counted among the other states. So parallel spins may lead by less or not at all. The atoms that count as magnetic here are 4/5 of the Sc."]}}